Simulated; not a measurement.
{"material": "La₀.₅Y₀.₅ScO₃/LaAl₀.₅Sc₀.₅O₃ on La₀.₅Y₀.₅ScO₃(001)", "family": "junctions of perovskite oxides", "design": {"substrate": "La0.5Y0.5ScO3", "face": "001", "first": "La0.5Y0.5ScO3", "second": "LaAl0.5Sc0.5O3"}, "junction": "La₀.₅Y₀.₅ScO₃/LaAl₀.₅Sc₀.₅O₃ on La₀.₅Y₀.₅ScO₃(001)", "structure": "perovskite", "substrate": "La₀.₅Y₀.₅ScO₃", "face": "(001)", "method": {"program": "dft", "version": "0.2.0 for most permittivities and relaxations of superlattices", "settings": "PAW at 520 eV. Each layer is relaxed in r²SCAN as a strained bulk crystal. Its band edges are those of a dielectric-dependent hybrid, which is PBE0 with its share of exact exchange set once to the inverse of the layer's electronic permittivity in r²SCAN. r²SCAN adds the shifts from a finer k-mesh and from spin–orbit coupling. The potentials at the atoms of an r²SCAN superlattice line up the two layers, whose middles are held while the interfaces relax, and the barriers are the mean of its two interfaces'."}, "check_against_measurements": {"summary": "The barrier for holes was compared with five measured junctions (Schafranek et al., 2011; Treske et al., 2015; Baniecki et al., 2017; Kim et al., 2019; Hoffmann et al., 2026), which are too few for a verdict. Two of the five are photoemission values that their authors think 0.3 and 0.4 eV too small, and two more junctions were left out since laboratories disagree. Its mean error was 0.58 eV in a value, more than the measured values' mean size of 0.34 eV, and 0.43 eV in a change between two junctions, which beats predicting no change (0.73 eV) only through one of the five. Two barriers calculated as 1.1 eV were measured as 0.16 and 0.30 eV, and one calculated as −0.54 eV as 0.15 eV. HSE06, which hadn't been chosen beforehand, did better on the same five, with 0.37 eV in a value and 0.16 eV in a change. The barrier for electrons did worse than predicting no change, with a mean error of 1.2 eV on six junctions, whose values were derived from valence offsets and gaps, or from tunnelling fits that their authors call underestimates (Kim et al., 2017 and 2019; Cho et al., 2021). Alloys and the gaps are unchecked.", "properties": {"barrier for holes": {"bar": "missed, with too few cases, an error in a change of 0.43 eV, against a bar of 0.35 and 0.73 for predicting no change, and an error in a value of 0.58 eV, against a bar of 0.17", "least_change_taken_as_resolved": "0.75 eV"}}, "failed": {"barrier for electrons": "an error in a change of 0.83 eV, against a bar of 0.13 and 0.27 for predicting no change"}}, "warnings": "An alloy is one small ordered cell, the interfaces are undoped, and the atoms don't vibrate. Whether a layer could be grown, or would relax its strain, separate or take another structure, is untested. Each bulk layer keeps a centre of inversion, so a ferroelectric is calculated unpolarised. The superlattice's free planes can polarise. In five junctions with a titanate, barring their moves in the plane changed the r²SCAN line-up by up to 0.05 eV. Relaxed in the DFT code's r²SCAN, eleven alloys' lattice constants lay from 0.1% below to 0.8% above the interpolated ones, so an alloy's strains can be out by that much. Two B cations in equal amounts are in rock-salt order, whose gap may be far from a random alloy's. The layers share an AO plane at one interface and a BO₂ plane at the other, and the barriers are the mean of the two. Those planes leave no charge even where the cations' valences differ, so any electron gas is left out.", "definitions": "The barrier for electrons is the second layer's conduction edge less the first's, and that for holes is the first's valence edge less the second's. Of the four methods, the last is the result, and the only one that the check against measurements speaks of. The substrate only sets the lattice in the plane. Strain is positive under tension, against a lattice that in an alloy is interpolated linearly between calculated ones.", "barriers_from_the_first_layer_into_the_second_eV": {"r²SCAN": {"electrons": 0.203, "holes": -0.057}, "HSE06": {"electrons": -0.082, "holes": -0.031}, "dielectric-dependent hybrid": {"electrons": -0.054, "holes": -0.037}, "that hybrid with spin–orbit coupling": {"electrons": -0.049, "holes": -0.024}}, "calculated_alignment": "between straddling and staggered, as one barrier is under 0.1 eV", "layers": [{"material": "La₀.₅Y₀.₅ScO₃", "is_an_ordered_model_of_an_alloy": true, "strains_along_the_cell_vectors_in_the_plane_percent": [0.0, 0.0], "principal_strains_in_the_plane_percent": [0.0, 0.0], "strain_along_the_growth_percent": 0.28, "mean_bonds_A": {"Sc–O": 2.104}, "mean_B_O_B_angles_degrees": {"in the plane": 145.0, "across the plane": 142.2}, "electronic_permittivity_r2scan": 4.5, "share_of_exact_exchange": 0.222, "orbitals_of_the_edges_r2scan": {"valence": {"O 2p": 0.952, "La 5p": 0.012, "La 5d": 0.012, "Y 4d": 0.015}, "conduction": {"O 2p": 0.038, "Sc 3d": 0.688, "La 5d": 0.098, "La 4f": 0.153, "Y 4d": 0.023}}, "gap_eV": {"r²SCAN": 4.562, "HSE06": 5.861, "dielectric-dependent hybrid": 6.325, "that hybrid with spin–orbit coupling": 6.313}, "structure_before_relaxing_A": {"symbols": ["O", "O", "O", "O", "O", "O", "O", "O", "O", "O", "O", "O", "Sc", "Sc", "Sc", "Sc", "La", "Y", "La", "Y"], "cell": [[5.653, 0.0, 0.0], [0.0, 5.653, 0.0], [0.0, 0.0, 7.995]], "positions": [[1.271925, 1.554575, -0.199864], [4.098425, 1.271925, 0.199864], [1.554575, 4.381075, -0.199864], [4.381075, 4.098425, 0.199864], [0.282666, 0.0, 1.99875], [2.543834, 2.8265, 1.99875], [1.271925, 1.554575, 4.197364], [4.098425, 1.271925, 3.797636], [1.554575, 4.381075, 4.197364], [4.381075, 4.098425, 3.797636], [-0.282666, 0.0, 5.99625], [3.109166, 2.8265, 5.99625], [0.0, 0.0, 0.0], [2.8265, 2.8265, 0.0], [0.0, 0.0, 3.9975], [2.8265, 2.8265, 3.9975], [2.8265, 0.0, 1.99875], [0.0, 2.8265, 1.99875], [2.8265, 0.0, 5.99625], [0.0, 2.8265, 5.99625]]}, "structure_after_relaxing_A": {"symbols": ["O", "O", "O", "O", "O", "O", "O", "O", "O", "O", "O", "O", "Sc", "Sc", "Sc", "Sc", "La", "Y", "La", "Y"], "cell": [[5.653, 0.0, 0.0], [0.0, 5.653, 0.0], [0.0, 0.0, 8.017185]], "positions": [[1.106468, 1.728675, 7.497198], [3.967529, 1.140489, 0.43482], [1.685471, 4.512511, 7.582365], [4.546532, 3.924325, 0.519987], [0.558162, 0.320063, 2.004296], [2.11517, 2.987919, 2.004296], [1.106468, 1.728675, 4.52858], [3.967529, 1.140489, 3.573772], [1.685471, 4.512511, 4.443413], [4.546532, 3.924325, 3.488605], [5.094838, -0.320063, 6.012889], [3.53783, 2.665081, 6.012889], [-0.0, -0.0, 0.0], [2.8265, 2.8265, 0.0], [-0.0, -0.0, 4.008592], [2.8265, 2.8265, 4.008592], [2.876827, -0.260937, 2.004296], [-0.089984, 2.540312, 2.004296], [2.776173, 0.260937, 6.012889], [0.089984, 3.112688, 6.012889]]}}, {"material": "LaAl₀.₅Sc₀.₅O₃", "is_an_ordered_model_of_an_alloy": true, "strains_along_the_cell_vectors_in_the_plane_percent": [1.89, 1.89], "principal_strains_in_the_plane_percent": [1.89, 1.89], "strain_along_the_growth_percent": -1.33, "mean_bonds_A": {"Al–O": 1.938, "Sc–O": 2.099}, "mean_B_O_B_angles_degrees": {"in the plane": 158.3, "across the plane": 154.1}, "electronic_permittivity_r2scan": 4.53, "share_of_exact_exchange": 0.221, "orbitals_of_the_edges_r2scan": {"valence": {"O 2p": 0.954, "La 5p": 0.02, "La 5d": 0.019}, "conduction": {"O 2p": 0.029, "Sc 3d": 0.371, "La 5d": 0.067, "La 4f": 0.53}}, "gap_eV": {"r²SCAN": 4.707, "HSE06": 5.748, "dielectric-dependent hybrid": 6.235, "that hybrid with spin–orbit coupling": 6.24}, "structure_before_relaxing_A": {"symbols": ["O", "O", "O", "O", "O", "O", "O", "O", "O", "O", "O", "O", "Al", "Sc", "Sc", "Al", "La", "La", "La", "La"], "cell": [[5.653, 0.0, 0.0], [0.0, 5.653, 0.0], [0.0, 0.0, 7.758232]], "positions": [[1.271925, 1.554575, -0.193957], [4.098425, 1.271925, 0.193957], [1.554575, 4.381075, -0.193957], [4.381075, 4.098425, 0.193957], [0.282648, 0.0, 1.939558], [2.543852, 2.8265, 1.939558], [1.271925, 1.554575, 4.073073], [4.098425, 1.271925, 3.685159], [1.554575, 4.381075, 4.073073], [4.381075, 4.098425, 3.685159], [-0.282648, 0.0, 5.818674], [3.109148, 2.8265, 5.818674], [0.0, 0.0, 0.0], [2.8265, 2.8265, 0.0], [0.0, 0.0, 3.879116], [2.8265, 2.8265, 3.879116], [2.8265, 0.0, 1.939558], [0.0, 2.8265, 1.939558], [2.8265, 0.0, 5.818674], [0.0, 2.8265, 5.818674]]}, "structure_after_relaxing_A": {"symbols": ["O", "O", "O", "O", "O", "O", "O", "O", "O", "O", "O", "O", "Al", "Sc", "Sc", "Al", "La", "La", "La", "La"], "cell": [[5.653, 0.0, 0.0], [0.0, 5.653, 0.0], [0.009916, 0.0, 7.741433]], "positions": [[1.209452, 1.523006, 7.423864], [4.148972, 1.204715, 0.309695], [1.513944, 4.448285, 7.431739], [4.453464, 4.129994, 0.31757], [0.437103, 0.086495, 1.845873], [2.394355, 2.912995, 2.024843], [1.327429, 1.621785, 4.180411], [4.030994, 1.303494, 3.553147], [1.631922, 4.349506, 4.188286], [4.335486, 4.031215, 3.561022], [5.225812, -0.086495, 5.89556], [3.268561, 2.740005, 5.71659], [0.0, 0.0, -0.0], [2.8265, 2.8265, 0.0], [0.004958, 0.0, 3.870717], [2.831458, 2.8265, 3.870717], [2.859619, -0.15224, 1.940091], [-0.028161, 2.67426, 1.930626], [2.803296, 0.15224, 5.801342], [0.038077, 2.97874, 5.810808]]}}], "superlattice": {"thicknesses_A": {"La₀.₅Y₀.₅ScO₃": 22.0, "LaAl₀.₅Sc₀.₅O₃": 25.2}, "atoms_held": [1, 3, 6, 8, 11, 14, 17, 20, 23, 26, 29, 31, 34, 36, 39, 42, 45, 48, 51, 53, 56, 59, 63, 66, 70, 73, 76, 79, 82, 85, 89, 92, 95, 98, 102, 105, 108, 111, 115, 118], "structure_before_relaxing_A": {"symbols": ["O", "O", "O", "O", "O", "O", "O", "O", "O", "O", "O", "O", "O", "O", "O", "O", "O", "O", "O", "O", "O", "O", "O", "O", "O", "O", "O", "O", "O", "O", "O", "O", "O", "Sc", "Sc", "Sc", "Sc", "Sc", "Sc", "Sc", "Sc", "Sc", "Sc", "Sc", "La", "La", "La", "Y", "Y", "Y", "La", "La", "Y", "Y", "Y", "O", "O", "O", "O", "O", "O", "O", "O", "O", "O", "O", "O", "O", "O", "O", "O", "O", "O", "O", "O", "O", "O", "O", "O", "O", "O", "O", "O", "O", "O", "O", "O", "O", "O", "O", "O", "O", "O", "O", "Al", "Al", "Al", "Sc", "Sc", "Sc", "Sc", "Sc", "Sc", "Sc", "Al", "Al", "Al", "La", "La", "La", "La", "La", "La", "La", "La", "La", "La", "La", "La", "La"], "cell": [[5.653, 0.0, 0.0], [0.0, 5.653, 0.0], [0.032227, 0.0, 47.206916]], "positions": [[1.138695, 1.728675, 46.686929], [1.106468, 1.728675, 7.497198], [1.106468, 1.728675, 15.514383], [3.967529, 1.140489, 8.452005], [3.967529, 1.140489, 16.46919], [1.717698, 4.512511, 46.772096], [1.685471, 4.512511, 7.582365], [1.685471, 4.512511, 15.59955], [4.546532, 3.924325, 8.537172], [4.546532, 3.924325, 16.554357], [0.558162, 0.320063, 2.004296], [0.558162, 0.320063, 10.021481], [0.558162, 0.320063, 18.038666], [2.11517, 2.987919, 2.004296], [2.11517, 2.987919, 10.021481], [2.11517, 2.987919, 18.038666], [1.106468, 1.728675, 4.52858], [1.106468, 1.728675, 12.545765], [1.106468, 1.728675, 20.56295], [3.967529, 1.140489, 3.573772], [3.967529, 1.140489, 11.590957], [3.967529, 1.140489, 19.608142], [1.685471, 4.512511, 4.443413], [1.685471, 4.512511, 12.460598], [1.685471, 4.512511, 20.477783], [4.546532, 3.924325, 3.488605], [4.546532, 3.924325, 11.50579], [4.546532, 3.924325, 19.522975], [5.094838, 5.332937, 6.012889], [5.094838, 5.332937, 14.030074], [3.53783, 2.665081, 6.012889], [3.53783, 2.665081, 14.030074], [3.53783, 2.665081, 22.047259], [-0.0, -0.0, 0.0], [5.653, -0.0, 8.017185], [5.653, -0.0, 16.03437], [2.8265, 2.8265, 8.017185], [2.8265, 2.8265, 16.03437], [5.653, -0.0, 4.008592], [5.653, -0.0, 12.025777], [5.653, -0.0, 20.042962], [2.8265, 2.8265, 4.008592], [2.8265, 2.8265, 12.025777], [2.8265, 2.8265, 20.042962], [2.876827, 5.392063, 2.004296], [2.876827, 5.392063, 10.021481], [2.876827, 5.392063, 18.038666], [5.563016, 2.540312, 2.004296], [5.563016, 2.540312, 10.021481], [5.563016, 2.540312, 18.038666], [2.776173, 0.260937, 6.012889], [2.776173, 0.260937, 14.030074], [0.089984, 3.112688, 6.012889], [0.089984, 3.112688, 14.030074], [0.089984, 3.112688, 22.047259], [1.202015, 1.523006, 23.665048], [1.211931, 1.523006, 31.406481], [1.221847, 1.523006, 39.147914], [4.151451, 1.204715, 24.292312], [4.161367, 1.204715, 32.033745], [4.171283, 1.204715, 39.775178], [4.148972, 1.204715, 0.309695], [1.506507, 4.448285, 23.672923], [1.516423, 4.448285, 31.414356], [1.526339, 4.448285, 39.155789], [4.455943, 4.129994, 24.300187], [4.465859, 4.129994, 32.04162], [4.475775, 4.129994, 39.783053], [4.453464, 4.129994, 0.31757], [0.439582, 0.086495, 25.82849], [0.449498, 0.086495, 33.569923], [0.459414, 0.086495, 41.311356], [2.396834, 2.912995, 26.00746], [2.40675, 2.912995, 33.748893], [2.416666, 2.912995, 41.490326], [1.329908, 1.621785, 28.163028], [1.339824, 1.621785, 35.904461], [1.34974, 1.621785, 43.645894], [4.033473, 1.303494, 27.535764], [4.043389, 1.303494, 35.277197], [4.053305, 1.303494, 43.01863], [1.634401, 4.349506, 28.170903], [1.644317, 4.349506, 35.912336], [1.654233, 4.349506, 43.653769], [4.337965, 4.031215, 27.543639], [4.347881, 4.031215, 35.285072], [4.357797, 4.031215, 43.026505], [5.218375, 5.566505, 22.136744], [5.228291, 5.566505, 29.878177], [5.238207, 5.566505, 37.61961], [5.248123, 5.566505, 45.361043], [3.27104, 2.740005, 29.699207], [3.280956, 2.740005, 37.44064], [3.290872, 2.740005, 45.182073], [5.655479, -0.0, 23.982617], [5.665395, -0.0, 31.72405], [5.675311, -0.0, 39.465483], [2.828979, 2.8265, 23.982617], [2.838895, 2.8265, 31.72405], [2.848811, 2.8265, 39.465483], [2.8265, 2.8265, -0.0], [5.660437, -0.0, 27.853334], [5.670353, -0.0, 35.594767], [5.680269, -0.0, 43.3362], [2.833937, 2.8265, 27.853334], [2.843853, 2.8265, 35.594767], [2.853769, 2.8265, 43.3362], [2.862098, 5.50076, 25.922708], [2.872014, 5.50076, 33.664141], [2.88193, 5.50076, 41.405574], [5.627318, 2.67426, 25.913243], [5.637234, 2.67426, 33.654676], [5.64715, 2.67426, 41.396109], [2.795859, 0.15224, 22.042526], [2.805775, 0.15224, 29.783959], [2.815691, 0.15224, 37.525392], [2.825607, 0.15224, 45.266825], [0.040556, 2.97874, 29.793425], [0.050472, 2.97874, 37.534858], [0.060388, 2.97874, 45.276291]]}, "structure_after_relaxing_A": {"symbols": ["O", "O", "O", "O", "O", "O", "O", "O", "O", "O", "O", "O", "O", "O", "O", "O", "O", "O", "O", "O", "O", "O", "O", "O", "O", "O", "O", "O", "O", "O", "O", "O", "O", "Sc", "Sc", "Sc", "Sc", "Sc", "Sc", "Sc", "Sc", "Sc", "Sc", "Sc", "La", "La", "La", "Y", "Y", "Y", "La", "La", "Y", "Y", "Y", "O", "O", "O", "O", "O", "O", "O", "O", "O", "O", "O", "O", "O", "O", "O", "O", "O", "O", "O", "O", "O", "O", "O", "O", "O", "O", "O", "O", "O", "O", "O", "O", "O", "O", "O", "O", "O", "O", "O", "Al", "Al", "Al", "Sc", "Sc", "Sc", "Sc", "Sc", "Sc", "Sc", "Al", "Al", "Al", "La", "La", "La", "La", "La", "La", "La", "La", "La", "La", "La", "La", "La"], "cell": [[5.653, 0.0, 0.0], [0.0, 5.653, 0.0], [0.032227, 0.0, 47.206916]], "positions": [[1.202103, 1.669933, 46.81451], [1.106468, 1.728675, 7.497198], [1.108546, 1.729037, 15.51029], [3.967529, 1.140489, 8.452005], [3.965805, 1.149724, 16.47745], [1.773359, 4.54658, 46.877877], [1.685471, 4.512511, 7.582365], [1.680459, 4.516283, 15.601912], [4.546532, 3.924325, 8.537172], [4.538433, 3.93562, 16.574281], [0.566895, 0.312888, 2.067215], [0.558162, 0.320063, 10.021481], [0.552664, 0.33779, 18.051811], [2.11707, 2.994052, 2.04453], [2.11517, 2.987919, 10.021481], [2.104853, 2.997206, 18.038805], [1.099874, 1.734454, 4.544853], [1.106468, 1.728675, 12.545765], [1.083991, 1.761982, 20.577189], [3.968582, 1.148228, 3.593069], [3.967529, 1.140489, 11.590957], [3.953317, 1.147499, 19.621591], [1.676153, 4.509662, 4.476066], [1.685471, 4.512511, 12.460598], [1.691476, 4.542671, 20.471793], [4.537357, 3.933215, 3.507471], [4.546532, 3.924325, 11.50579], [4.547044, 3.940289, 19.567011], [5.085803, 5.333227, 6.030821], [5.094838, 5.332937, 14.030074], [3.540041, 2.666235, 6.025718], [3.53783, 2.665081, 14.030074], [3.490026, 2.694092, 22.011664], [0.030723, -0.020112, 0.083442], [5.653, 0.0, 8.017185], [5.651157, 0.008707, 16.041971], [2.8265, 2.8265, 8.017185], [2.822381, 2.831504, 16.036578], [5.649529, -0.00056, 4.041781], [5.653, 0.0, 12.025777], [5.652553, 0.027695, 20.066434], [2.824241, 2.833359, 4.032269], [2.8265, 2.8265, 12.025777], [2.798939, 2.828604, 20.037902], [2.879487, 5.401434, 2.018871], [2.876827, 5.392063, 10.021481], [2.872502, 5.400689, 18.048985], [5.564797, 2.528185, 2.053739], [5.563016, 2.540312, 10.021481], [5.551195, 2.555168, 18.062404], [2.775672, 0.265853, 6.024968], [2.776173, 0.260937, 14.030074], [0.090753, 3.116773, 6.029149], [0.089984, 3.112688, 14.030074], [0.051046, 3.137687, 22.073763], [1.084367, 1.619258, 23.578062], [1.211931, 1.523006, 31.406481], [1.228316, 1.518536, 39.13622], [4.072414, 1.135732, 24.306648], [4.161367, 1.204715, 32.033745], [4.177093, 1.213169, 39.760969], [4.017502, 1.169949, 0.463403], [1.498073, 4.460549, 23.623918], [1.516423, 4.448285, 31.414356], [1.521015, 4.443495, 39.14604], [4.469517, 4.094705, 24.319188], [4.465859, 4.129994, 32.04162], [4.467692, 4.138674, 39.768591], [4.574982, 3.904052, 0.525114], [0.446095, 0.110512, 25.796528], [0.449498, 0.086495, 33.569923], [0.461463, 0.085258, 41.285197], [2.39583, 2.898975, 25.993324], [2.40675, 2.912995, 33.748893], [2.408817, 2.913431, 41.472652], [1.343241, 1.603616, 28.160696], [1.339824, 1.621785, 35.904461], [1.354743, 1.623099, 43.621681], [4.042515, 1.300625, 27.536986], [4.043389, 1.303494, 35.277197], [4.067023, 1.324401, 42.985614], [1.630961, 4.336267, 28.161869], [1.644317, 4.349506, 35.912336], [1.650537, 4.350706, 43.628228], [4.336665, 4.028483, 27.538161], [4.347881, 4.031215, 35.285072], [4.344355, 4.04474, 42.970042], [5.152692, 5.415151, 22.101393], [5.231607, 5.564699, 29.871783], [5.238207, 5.566505, 37.61961], [5.185334, 5.498729, 45.288341], [3.27218, 2.738546, 29.697106], [3.280956, 2.740005, 37.44064], [3.328865, 2.733721, 45.184146], [5.616442, 0.007107, 23.948264], [5.665395, 0.0, 31.72405], [5.675367, 0.002358, 39.451271], [2.83168, 2.836257, 23.969723], [2.838895, 2.8265, 31.72405], [2.848464, 2.828014, 39.456593], [2.815315, 2.818381, 0.051347], [5.66327, -0.00701, 27.843002], [5.670353, 0.0, 35.594767], [5.676819, 0.000837, 43.289984], [2.83633, 2.814197, 27.848028], [2.843853, 2.8265, 35.594767], [2.86218, 2.84288, 43.317089], [2.863509, 5.479335, 25.946272], [2.872014, 5.50076, 33.664141], [2.883177, 5.506331, 41.379814], [5.624796, 2.651833, 25.884703], [5.637234, 2.67426, 33.654676], [5.64902, 2.682843, 41.372893], [2.774354, 0.225556, 22.075037], [2.807315, 0.146359, 29.785216], [2.815691, 0.15224, 37.525392], [2.822816, 0.205187, 45.20901], [0.041543, 2.971194, 29.784348], [0.050472, 2.97874, 37.534858], [0.067051, 2.995924, 45.23648]]}}, "run_times": ["r²SCAN relaxation of a strained layer in the DFT code, 4 runs (20 atoms): 39 to 99 s each on 16 vCPUs (AMD EPYC, Intel Xeon).", "r²SCAN bands and permittivity of a strained layer in the DFT code, 2 runs (20 atoms): 88 to 94 s each on 16 vCPUs (AMD EPYC).", "r²SCAN, HSE06, dielectric-dependent hybrid and spin–orbit levels of a strained layer in the DFT code, 2 runs (20 atoms): 155 to 186 s each on 16 vCPUs (AMD EPYC).", "r²SCAN relaxation of the superlattice (120 atoms): 264 s on 16 vCPUs (AMD EPYC)."]}